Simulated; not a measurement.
{"formula": "W3MoTe2Se4S2", "space_group": "P3m1", "property": "optical response and colour of a metal", "method": {"name": "r²SCAN+rVV10", "program": "dft", "known_error": "In our tests on 21 metals, its reflectance near 633 nm missed the measured one by 4 percentage points in the median, but by 19 to 28 in copper, TiN and AuAl₂, and in an earlier test by 38 in VN."}, "notes": ["The spectrum is that of independent particles, without local fields or spin–orbit coupling. The free electrons' damping isn't calculated, but taken as 0.1 eV. The transitions between bands are smeared by 0.1 eV, and their lifetimes, which would smooth peaks and dips, are left out.", "A reflectance is a flat surface's at normal incidence, and the colour is that of its mirror reflection in daylight. They and ε are means over polarisations. The film is free-standing and has that mean ε, and the sunlight is AM1.5G. The sphere is far smaller than the wavelength, and a value for a range is a mean over photon energy.", "Local fields would change ε most for light polarised perpendicular to its layers."], "caution": "Some of these results are doubtful; see the notes after them.", "values": {"unscreened_plasma_energy_of_free_electrons_eV": null, "polarisation_of_plasmon_and_onset": "none, as they are those of the mean ε", "lowest_plasmon_eV": null, "interband_onset_eV": 1.11, "reflectance_percent": {"450 nm": 44, "550 nm": 41, "633 nm": 41, "650 nm": 40}, "permittivity_at_633_nm": {"ε1": 19, "ε2": 7.8}, "interband_ε2": {"0.5 eV": 0.03, "0.75 eV": 0.08, "1 eV": 0.22, "1.25 eV": 1.7, "1.5 eV": 3.2, "2 eV": 8.3, "3 eV": 14, "5 eV": 14}, "colour_CIELAB": {"L*": 70, "a*": 0, "b*": -3, "C*": 3}, "sunlight_absorbed_by_an_opaque_piece_percent": 61, "daylight_through_a_10_nm_film_percent": 31, "width_of_hyperbolic_range_eV": 0.0, "absorption_of_a_small_sphere_in_water_um2_per_um3": {"400 to 700 nm": 5.6, "700 to 1350 nm": 0.7}, "mean_interband_ε2_from_800_to_2500_nm": 1.1}, "structure": {"cell": {"a": 3.322, "c": 26.494}, "sites": [["W", "1a", 0, 0, 0], ["W", "1a", 0, 0, 0.4906], ["W", "1b", "1/3", "2/3", 0.738], ["Mo", "1b", "1/3", "2/3", 0.2521], ["Te", "1b", "1/3", "2/3", 0.0714], ["Te", "1b", "1/3", "2/3", 0.9286], ["Se", "1a", 0, 0, 0.6754], ["Se", "1a", 0, 0, 0.8005], ["Se", "1b", "1/3", "2/3", 0.428], ["Se", "1b", "1/3", "2/3", 0.5531], ["S", "1a", 0, 0, 0.1951], ["S", "1a", 0, 0, 0.3091]], "relaxed_in": "r²SCAN+rVV10", "starting_structure": "a calculated one from the Alexandria database"}, "ground_state": {"method": "r²SCAN+rVV10", "program": "dft", "energy_above_hull_meV_per_atom": 80, "magnetic_order": "none"}, "notes_on_the_results": {"notes": ["In this method it is a semimetal, whose few free carriers depend on how the Fermi level is smeared. Their plasma energy comes out about 0.5 eV (0.6 across c and 0.0 along c), which is too rough to count as a value, and the plasmon gets none either.", "Up to 8 eV, the mean ε₂ of the transitions between bands has local peaks of 16 at 2.8 eV and 16 at 4.5 eV. It first reaches 1 at 1.11 eV.", "At 633 nm, by axis, ε is 22 + 11i across c and 13 + 1.9i along c. Depending on the polarisation, it reflects 45% across c and 32% along c, a contrast of 13 points.", "Between 0.5 and 5 eV, a small sphere of it in water absorbs with its most prominent peak at 3.56 eV, where its cross-section for each volume is 17 μm² per μm³ and ε is 5.0 + 12i for the polarisation that absorbs most. By 5 eV that cross-section has risen further, to 34. The sphere's plasmon needs ε₁ near −3.5 and a small ε₂.", "From 4.60 eV to 5.94 eV, ε₁ is negative for one polarisation and positive for another, and that is the widest of several such stretches. But to count as hyperbolic it has to be larger in size than ε₂ in both, and no such range is 0.05 eV wide. Within that stretch it comes nearest at 5.83 eV, where ε is −2.0 + 10i across c and 3.3 + 16i along c.", "The remaining notes are on the crystal's structure and ground state.", "Another structure of this formula, one from the Materials Project in space group P3m1 too but with its atoms arranged differently, lies 15 meV per atom below the crystal.", "The ground state's bands, in r²SCAN+rVV10, touch or overlap only slightly, and that functional can close a real gap.", "Spin–orbit coupling takes the ground state's density of states at the Fermi level from 0.06 to 0.08 per eV per atom."]}, "run_times": {"this_property": ["r²SCAN+rVV10 single point with independent-particle optics (12 atoms, 338 k-points, 175 bands, k·p interpolation between the k-points): 46 s on 16 vCPUs (AMD EPYC)."]}}